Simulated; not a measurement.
{"material": "amorphous SiO₂/largely crystalline HfO₂ with an oxide layer of 75% Mo and 25% Pb", "family": "dipole layers between amorphous silica and largely crystalline hafnia", "design": {"dopant": "Mo", "codopant": "Pb", "share": 25}, "added_cations_1e14_per_cm2": {"Mo": 5.44, "Pb": 1.81}, "method": "Learned potentials made this structure. NEP89 quenched the two films, and PET-MAD relaxed them, and then, with every mass set to 25 u, melted the middle of the stack at 5000 K, held it at 3200 K for 4.5 ps, cooled it to 1400 K in 9 ps and then to 100 K, and relaxed it. r²SCAN at 500 eV (PAW, Γ point, dipole correction) then relaxed it for up to 12 steps, towards 0.12 eV/Å. Atoms tagged 0 stayed where the potentials put them, and those tagged 2 moved as one body. The undoped stacks' and crystalline oxides' values were calculated beforehand in the DFT code, with the same PAW files. A threshold shift is the vacuum step of a blank, which is the same stack with a layer of HfO₂, less this stack's.", "check_against_measurements": "This method missed its check: for six elements, differences between mean shifts were 0.32 V off, where 0.25 was allowed and predicting no change gives 0.44. That supports a large change's direction, and not its size. The other quantities are unchecked. No measured shift was compared for Mo. No measured shift was compared for Pb.", "limits": "There is no silicon channel, gate metal or fixed charge, and the layer was put at the interface by hand. The potentials have no explicit long-range electrostatics. PET-MAD's energies favour large dipoles more than r²SCAN's do, so it probably exaggerates differences between layers. The slab's free faces can set its gap. The melt's height is fixed by an assumed volume for each oxide, which the added thickness mostly repeats.", "note": "This is one small glass. Its step scatters from glass to glass by 0.6 to 1.2 V, depending on the layer, so only the mean of many is a prediction. A state's shares are as the DFT code divides it among the atoms, and another division would give other shares.", "zero_of_the_shifts": "The blank only adds HfO₂ to HfO₂, which should shift nothing, yet its vacuum step lies 0.26 ± 0.05 V from that of the stack with no layer, for an unknown cause. So the zero of these shifts is unsure by about that much, and those from the blank were mostly more negative than the measured ones.", "threshold_shift_of_all_cells_V": {"mean": -0.467, "standard_error": 0.072, "cells": 124, "mean_from_the_stack_with_no_layer": -0.209}, "r2SCAN": {"vacuum_step_hafnia_less_silica_eV": -0.72, "slab_gap_eV": 1.854, "highest_filled_state_shares": {"O": 0.95, "Si": 0.0, "Hf": 0.05, "Mo": 0.0, "Pb": 0.0}, "lowest_empty_state_shares": {"O": 0.36, "Si": 0.03, "Hf": 0.0, "Mo": 0.61, "Pb": 0.0}, "threshold_shift_V": -1.283, "largest_force_left_eV_per_angstrom": 0.103, "dopants": {"Mo": {"effective_coordination_number": 4.11, "oxygen_bond_angstrom": 1.82, "share_of_its_oxygens_on_Si": 0.29, "share_of_its_oxygens_on_Hf": 0.5}, "Pb": {"effective_coordination_number": 4.71, "oxygen_bond_angstrom": 2.45, "share_of_its_oxygens_on_Si": 0.27, "share_of_its_oxygens_on_Hf": 0.45}}, "Si_O_Si_bridges": 43, "oxygens_on_one_Si": 10, "O_O_bonds": 0}, "structure_from_the_learned_potentials": {"cell_angstrom": [10.5, 10.5, 31.0], "elements": "O O Si O Si Si Si O O O O Si O O O O O O O Si O Si O Si O Si Si O O Si O Si O O O O O Si O O Si O Si Si O O Si O O O O Si Si O O O Si O Si O O O O O O O O Si O Si Si O Hf O O Hf O Hf O O Hf O Hf O O O O O Hf Hf O O Hf O O O O Hf O O Hf O O O O O O O Hf Hf O O O O Hf O Hf O Hf Hf O O Hf Hf Hf O O Hf O O Hf O Hf O O O O Hf O Hf O O O O O O Mo Pb O Mo O Mo O O Pb Mo O Mo O O O O O O Mo O O O O O O O", "tags": "0111000110110110100101010110110110111100010001011111101100011000100111012211111112222121122112112121121111221221212222211222112122222111221121211111111111111111111111111111", "positions_angstrom": [[1.367, 3.552, 9.133], [1.597, 3.556, 11.779], [6.988, 4.692, 9.672], [4.986, 5.18, 13.352], [2.68, 0.043, 7.338], [1.785, 3.06, 7.636], [7.221, 2.867, 6.021], [6.09, 1.089, 10.431], [9.0, 0.527, 10.404], [1.906, 1.447, 7.57], [7.356, 4.133, 12.922], [3.939, 9.178, 12.215], [5.672, 4.278, 8.725], [8.262, 7.356, 12.549], [2.522, 8.808, 12.926], [3.459, 10.0, 8.684], [4.393, 3.499, 15.461], [0.466, 3.497, 6.711], [2.461, 7.602, 8.663], [0.99, 8.579, 12.469], [6.526, 1.433, 5.62], [9.807, 6.916, 12.346], [8.234, 2.994, 7.374], [7.411, 0.085, 10.45], [9.153, 5.465, 6.644], [5.871, 4.391, 12.287], [7.613, 0.795, 13.933], [6.089, 9.77, 6.854], [0.968, 1.3, 10.329], [4.449, 5.005, 14.857], [8.081, 5.749, 8.962], [0.047, 10.483, 10.463], [4.197, 0.277, 12.055], [5.876, 3.805, 6.234], [8.73, 10.048, 13.946], [10.016, 5.336, 12.264], [6.134, 5.292, 10.951], [1.852, 2.641, 10.433], [10.291, 7.312, 7.957], [7.688, 7.738, 7.432], [4.943, 3.433, 7.545], [0.42, 7.53, 11.297], [8.811, 6.591, 7.764], [9.366, 3.856, 6.491], [3.839, 0.305, 6.19], [3.833, 8.437, 10.796], [5.399, 0.698, 6.586], [3.429, 2.167, 10.372], [9.734, 2.896, 12.488], [4.964, 5.164, 18.491], [0.148, 7.671, 13.596], [0.362, 4.028, 12.733], [8.196, 3.063, 12.027], [5.242, 8.067, 8.644], [7.871, 3.48, 10.454], [10.274, 1.776, 18.595], [3.756, 8.474, 9.215], [8.5, 3.417, 5.102], [6.584, 8.789, 8.022], [5.171, 2.933, 12.034], [2.018, 3.723, 16.563], [1.533, 9.385, 7.041], [3.312, 3.668, 7.334], [7.314, 9.8, 9.07], [6.285, 10.347, 13.922], [0.505, 9.265, 9.434], [5.182, 1.82, 7.777], [1.635, 4.941, 15.533], [7.613, 1.621, 12.546], [4.736, 1.597, 11.204], [1.046, 8.33, 8.22], [0.37, 9.983, 11.99], [8.409, 9.681, 24.364], [4.911, 0.616, 25.891], [6.719, 4.197, 20.305], [3.171, 8.552, 21.566], [6.44, 9.047, 19.76], [4.564, 0.995, 19.344], [4.358, 7.305, 20.281], [6.237, 7.663, 17.491], [10.019, 2.952, 21.717], [10.156, 5.549, 24.082], [1.404, 4.43, 24.368], [3.159, 0.293, 24.079], [3.157, 5.54, 24.073], [4.941, 2.445, 17.796], [10.159, 0.298, 24.071], [6.614, 6.497, 21.481], [6.6, 2.631, 21.567], [6.659, 7.016, 25.464], [1.407, 0.615, 25.892], [1.468, 9.413, 22.28], [4.587, 8.536, 18.54], [1.404, 3.057, 25.842], [8.427, 1.844, 21.624], [1.274, 4.265, 22.228], [4.904, 3.058, 25.846], [1.177, 7.639, 18.068], [3.156, 3.014, 23.886], [8.415, 9.416, 22.284], [6.738, 8.481, 21.654], [8.406, 5.869, 25.898], [10.364, 10.28, 20.401], [1.356, 1.918, 21.021], [10.221, 6.447, 21.581], [3.06, 7.823, 17.564], [10.157, 8.272, 23.885], [6.658, 8.27, 23.881], [8.382, 5.61, 20.665], [10.158, 7.019, 25.47], [4.908, 5.867, 25.887], [6.465, 1.493, 19.859], [10.159, 3.022, 23.884], [8.44, 4.348, 22.286], [3.159, 7.014, 25.461], [3.158, 8.266, 23.877], [10.159, 1.765, 25.466], [6.66, 0.297, 24.074], [6.659, 1.763, 25.469], [2.997, 2.997, 21.754], [10.306, 8.866, 15.776], [8.409, 0.615, 25.892], [1.408, 9.68, 24.363], [3.158, 1.763, 25.47], [10.197, 8.602, 21.627], [4.946, 9.292, 22.24], [8.407, 8.31, 25.837], [5.006, 5.394, 20.625], [4.907, 8.308, 25.835], [8.41, 3.057, 25.84], [4.907, 4.425, 24.367], [6.659, 5.545, 24.076], [8.408, 4.432, 24.369], [9.638, 7.544, 17.774], [7.213, 8.003, 14.876], [3.484, 9.798, 19.958], [1.41, 8.309, 25.836], [4.909, 9.679, 24.363], [8.623, 7.792, 20.378], [7.922, 8.305, 18.522], [1.41, 5.868, 25.893], [1.181, 7.879, 20.134], [6.653, 3.018, 23.888], [8.451, 10.058, 17.42], [7.23, 9.516, 11.634], [3.106, 4.478, 20.433], [3.413, 2.472, 16.811], [7.585, 1.977, 17.909], [5.033, 10.295, 17.863], [6.923, 8.656, 13.318], [4.898, 4.188, 22.251], [9.404, 10.366, 15.821], [7.946, 1.417, 15.366], [7.223, 4.332, 16.897], [9.386, 6.697, 15.621], [0.923, 0.735, 19.289], [2.95, 5.575, 14.848], [1.274, 5.75, 20.778], [3.205, 1.103, 15.886], [1.375, 5.749, 19.012], [9.984, 4.323, 20.237], [1.138, 9.845, 18.186], [7.612, 6.133, 18.734], [2.446, 6.591, 21.82], [6.267, 5.664, 17.437], [4.51, 1.789, 21.331], [5.386, 5.938, 15.809], [0.1, 1.033, 15.949], [0.754, 4.301, 14.288], [5.139, 8.307, 12.978], [0.914, 6.126, 16.347], [2.667, 1.693, 18.58]]}, "structure_after_r2SCAN": {"cell_angstrom": [10.5, 10.5, 31.0], "elements": "O O Si O Si Si Si O O O O Si O O O O O O O Si O Si O Si O Si Si O O Si O Si O O O O O Si O O Si O Si Si O O Si O O O O Si Si O O O Si O Si O O O O O O O O Si O Si Si O Hf O O Hf O Hf O O Hf O Hf O O O O O Hf Hf O O Hf O O O O Hf O O Hf O O O O O O O Hf Hf O O O O Hf O Hf O Hf Hf O O Hf Hf Hf O O Hf O O Hf O Hf O O O O Hf O Hf O O O O O O Mo Pb O Mo O Mo O O Pb Mo O Mo O O O O O O Mo O O O O O O O", "tags": "0111000110110110100101010110110110111100010001011111101100011000100111012211111112222121122112112121121111221221212222211222112122222111221121211111111111111111111111111111", "positions_angstrom": [[1.367, 3.552, 9.133], [1.58, 3.557, 11.775], [6.985, 4.698, 9.675], [4.96, 5.182, 13.336], [2.68, 0.043, 7.338], [1.785, 3.06, 7.636], [7.221, 2.867, 6.021], [6.073, 1.089, 10.414], [8.996, 0.519, 10.399], [1.906, 1.447, 7.57], [7.33, 4.121, 12.92], [3.937, 9.173, 12.215], [5.672, 4.278, 8.725], [8.253, 7.366, 12.547], [2.514, 8.802, 12.912], [3.459, 10.0, 8.684], [4.396, 3.545, 15.47], [0.466, 3.497, 6.711], [2.461, 7.602, 8.663], [0.982, 8.582, 12.466], [6.526, 1.433, 5.62], [9.798, 6.926, 12.356], [8.234, 2.994, 7.374], [7.401, 0.088, 10.452], [9.153, 5.465, 6.644], [5.848, 4.385, 12.282], [7.59, 0.799, 13.899], [6.089, 9.77, 6.854], [0.961, 1.302, 10.323], [4.439, 5.042, 14.853], [8.081, 5.749, 8.962], [0.042, 10.484, 10.462], [4.179, 0.274, 12.044], [5.876, 3.805, 6.234], [8.692, 10.041, 13.912], [10.008, 5.347, 12.254], [6.126, 5.292, 10.949], [1.845, 2.641, 10.434], [10.291, 7.312, 7.957], [7.688, 7.738, 7.432], [4.943, 3.433, 7.545], [0.397, 7.542, 11.293], [8.811, 6.591, 7.764], [9.366, 3.856, 6.491], [3.839, 0.305, 6.19], [3.835, 8.438, 10.794], [5.399, 0.698, 6.586], [3.419, 2.169, 10.362], [9.717, 2.911, 12.498], [4.984, 5.204, 18.458], [0.148, 7.678, 13.595], [0.349, 4.041, 12.729], [8.184, 3.07, 12.022], [5.242, 8.067, 8.644], [7.875, 3.494, 10.448], [10.275, 1.783, 18.582], [3.756, 8.474, 9.215], [8.5, 3.417, 5.102], [6.584, 8.789, 8.022], [5.157, 2.926, 12.027], [2.007, 3.731, 16.542], [1.533, 9.385, 7.041], [3.312, 3.668, 7.334], [7.314, 9.8, 9.07], [6.259, 10.372, 13.911], [0.505, 9.265, 9.434], [5.182, 1.82, 7.777], [1.622, 4.955, 15.529], [7.612, 1.616, 12.505], [4.722, 1.59, 11.198], [1.046, 8.33, 8.22], [0.369, 9.991, 11.99], [8.415, 9.697, 24.338], [4.917, 0.632, 25.865], [6.732, 4.22, 20.256], [3.187, 8.574, 21.546], [6.441, 9.074, 19.748], [4.568, 1.024, 19.323], [4.372, 7.336, 20.246], [6.238, 7.708, 17.466], [10.017, 2.987, 21.68], [10.163, 5.565, 24.056], [1.411, 4.446, 24.342], [3.165, 0.309, 24.053], [3.164, 5.556, 24.047], [4.949, 2.479, 17.793], [10.165, 0.314, 24.045], [6.615, 6.508, 21.446], [6.612, 2.677, 21.545], [6.665, 7.032, 25.438], [1.413, 0.631, 25.866], [1.476, 9.421, 22.251], [4.585, 8.564, 18.512], [1.41, 3.073, 25.816], [8.432, 1.88, 21.59], [1.275, 4.303, 22.191], [4.91, 3.074, 25.82], [1.186, 7.656, 18.065], [3.163, 3.03, 23.86], [8.422, 9.434, 22.258], [6.746, 8.487, 21.639], [8.412, 5.884, 25.872], [10.367, 10.306, 20.394], [1.354, 1.957, 20.998], [10.229, 6.452, 21.561], [3.054, 7.844, 17.543], [10.164, 8.288, 23.859], [6.664, 8.286, 23.855], [8.384, 5.622, 20.616], [10.165, 7.035, 25.444], [4.914, 5.883, 25.861], [6.469, 1.53, 19.842], [10.165, 3.038, 23.858], [8.434, 4.371, 22.254], [3.165, 7.029, 25.435], [3.164, 8.282, 23.851], [10.166, 1.781, 25.44], [6.666, 0.313, 24.048], [6.665, 1.779, 25.443], [3.004, 3.04, 21.728], [10.262, 8.896, 15.75], [8.416, 0.631, 25.866], [1.414, 9.696, 24.337], [3.165, 1.779, 25.444], [10.197, 8.617, 21.616], [4.955, 9.314, 22.217], [8.414, 8.326, 25.811], [5.011, 5.422, 20.581], [4.914, 8.324, 25.809], [8.416, 3.073, 25.813], [4.914, 4.441, 24.341], [6.665, 5.561, 24.05], [8.415, 4.448, 24.343], [9.649, 7.604, 17.775], [7.222, 8.028, 14.885], [3.491, 9.825, 19.937], [1.416, 8.325, 25.81], [4.916, 9.695, 24.337], [8.622, 7.806, 20.369], [7.91, 8.348, 18.517], [1.416, 5.884, 25.867], [1.189, 7.883, 20.124], [6.659, 3.034, 23.862], [8.425, 10.089, 17.396], [7.202, 9.511, 11.623], [3.118, 4.503, 20.396], [3.414, 2.496, 16.799], [7.524, 2.048, 17.884], [5.052, 10.324, 17.85], [6.922, 8.669, 13.324], [4.911, 4.219, 22.215], [9.379, 10.4, 15.81], [7.963, 1.444, 15.308], [7.229, 4.386, 16.843], [9.357, 6.707, 15.666], [0.927, 0.75, 19.281], [2.935, 5.601, 14.854], [1.286, 5.788, 20.768], [3.216, 1.138, 15.858], [1.368, 5.759, 18.999], [9.957, 4.338, 20.191], [1.138, 9.859, 18.177], [7.63, 6.176, 18.68], [2.496, 6.6, 21.785], [6.272, 5.714, 17.388], [4.5, 1.824, 21.303], [5.377, 6.005, 15.768], [0.095, 1.045, 15.941], [0.747, 4.322, 14.278], [5.129, 8.323, 12.994], [0.898, 6.137, 16.346], [2.661, 1.719, 18.549]]}, "run_times": ["melt and quench of 2 cells with the learned potential PET-MAD, 64 runs (172 atoms): 2,298 to 9,386 s each on 4 vCPUs (AMD EPYC, Intel Xeon).", "r²SCAN relaxation, 128 runs (172 atoms): 112 to 1,208 s each on 16 vCPUs (AMD EPYC, Intel Xeon).", "HSE06 single point, 4 runs (172 atoms): 526 to 946 s each on 16 vCPUs (AMD EPYC, Intel Xeon)."]}